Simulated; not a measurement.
{"formula": "Sr2Bi2O5", "space_group": "P2_1/m", "property": "Seebeck coefficient against doping and temperature", "of": {"carriers": "holes"}, "method": {"name": "Boltzmann equation at a constant relaxation time, on r²SCAN's bands with spin–orbit coupling", "program": "The DFT code and BoltzTraP2 26.3.1", "known_error": "In our only tests with gaps over 1 eV in r²SCAN, on three oxides and TiCoSb, whose gaps reach 2.2 eV, it fell short of all 14 measured coefficients, typically by a third."}, "notes": ["BoltzTraP2 interpolated the bands from 419 k-points that symmetry leaves distinct, and misses further points near the edges by about 1 meV.", "Each mass is that of one parabolic band with as many holes and the same conductivity or Seebeck coefficient.", "While one sign of carrier conducts, the coefficient depends on how the relaxation time changes with energy, and not on its length. The second set of values has scattering in proportion to the density of states, which in doped crystals missed measurements by more, nearly always falling short, and sometimes had the wrong sign.", "The highest power factor is sought among the dopings of 10¹⁷ to 10²¹ per cm³ that give the coefficient the carriers' own sign, and leave the Fermi level within 0.5 eV of the gap.", "Doping only moves the Fermi level in the static crystal's bands, which is crude at 10²¹ per cm³. Phonon drag and polarons are left out, and whether the crystal can be so doped or so heated isn't calculated."], "caution": "Some of these results are doubtful; see the notes after them.", "values": {"net_doping_per_cm3": [1e+18, 1e+19, 1e+20, 1e+21], "seebeck_coefficient_microvolt_per_K": {"300 K": [640, 442, 245, 85], "600 K": [722, 524, 327, 145], "900 K": [762, 564, 366, 172]}, "seebeck_coefficient_with_scattering_by_density_of_states_microvolt_per_K": {"300 K": [615, 416, 220, 37], "600 K": [682, 484, 286, 105], "900 K": [727, 529, 331, 143]}, "seebeck_coefficient_by_axis_microvolt_per_K": {"best conducting": {"300 K": [642, 443, 247, 91], "600 K": [728, 530, 333, 151], "900 K": [767, 568, 370, 175]}, "second": {"300 K": [629, 431, 232, 30], "600 K": [671, 472, 273, 65], "900 K": [703, 504, 306, 106]}, "third": {"300 K": [635, 437, 242, 85], "600 K": [714, 516, 319, 133], "900 K": [765, 567, 370, 182]}}, "conductivity_over_relaxation_time_1e18_per_ohm_m_s": {"300 K": [0.017, 0.17, 1.7, 15], "600 K": [0.015, 0.15, 1.5, 14], "900 K": [0.013, 0.13, 1.3, 12]}, "conductivity_over_relaxation_time_by_axis_1e18_per_ohm_m_s": {"best conducting": {"300 K": [0.045, 0.45, 4.5, 40], "600 K": [0.041, 0.41, 4.0, 38], "900 K": [0.037, 0.36, 3.6, 34]}, "second": {"300 K": [0.0061, 0.061, 0.6, 4.0], "600 K": [0.0042, 0.042, 0.41, 2.7], "900 K": [0.0028, 0.028, 0.27, 1.9]}, "third": {"300 K": [0.00086, 0.0086, 0.083, 0.73], "600 K": [0.00072, 0.0072, 0.071, 0.62], "900 K": [0.00061, 0.0061, 0.061, 0.55]}}, "fermi_level_below_the_valence_band_top_eV": {"300 K": [-0.14, -0.08, -0.01, 0.1], "600 K": [-0.32, -0.2, -0.08, 0.07], "900 K": [-0.53, -0.35, -0.17, 0.04]}, "conductivity_mass_in_electron_masses": {"300 K": [1.6, 1.6, 1.6, 1.9], "600 K": [1.9, 1.9, 1.9, 2.1], "900 K": [2.1, 2.1, 2.1, 2.3]}, "seebeck_mass_in_electron_masses": {"300 K": [3.1, 3.1, 3.0, 3.0], "600 K": [2.9, 2.9, 2.9, 2.9], "900 K": [2.7, 2.7, 2.7, 2.5]}, "highest_power_factor_over_relaxation_time_1e10_W_per_m_K2_s": {"300 K": 12, "600 K": 29, "900 K": 36}, "doping_at_that_power_factor_per_cm3": {"300 K": 3e+20, "600 K": 9e+20, "900 K": 9e+20}, "seebeck_coefficient_at_that_power_factor_microvolt_per_K": {"300 K": 164, "600 K": 156, "900 K": 181}, "gap_of_these_bands_eV": 2.62}, "structure": {"cell": {"a": 7.433, "b": 6.186, "c": 7.666, "beta": 104.49}, "sites": [["Sr", "2e", 0.1058, 0.25, 0.1495], ["Sr", "2e", 0.1325, 0.25, 0.6579], ["Bi", "2e", 0.617, 0.25, 0.0364], ["Bi", "2e", 0.6333, 0.25, 0.5256], ["O", "2e", 0.5162, 0.25, 0.7518], ["O", "4f", 0.1719, 0.5106, 0.4091], ["O", "4f", 0.1865, 0.5106, 0.9276]], "relaxed_in": "r²SCAN", "starting_structure": "a calculated one from the Materials Project"}, "ground_state": {"method": "r²SCAN", "program": "dft", "energy_above_hull_meV_per_atom": 0, "magnetic_order": "none"}, "notes_on_the_results": {"notes": ["The bands have a gap of 2.62 eV, against a gap of 2.68 eV without spin–orbit coupling.", "Within 0.3 eV of their top, the valence bands have maxima at Γ (one valley) and at Γ (one valley, 0.13 eV lower).", "The values without an axis are for grains of all orientations side by side. In so low a symmetry the axes are the conductivity's principal ones, which are found anew at each doping and temperature. It can conduct under 5% as well along the third as it does at best, so the coefficient there is of little use.", "The remaining notes are on the crystal's structure and ground state.", "Without spin–orbit coupling, a wide gap in r²SCAN of an oxide of Bi is typically within about 10% of the measured edge of absorption."]}, "run_times": {"this_property": ["r²SCAN+SOC single point with band energies, 4 runs (18 atoms, 24 k-points): from 24 s (bands at 39 k-points) to 66 s (bands at 145 k-points) on 16 vCPUs (AMD EPYC), summing to 3.5 min.", "BoltzTraP2, band interpolation and Boltzmann transport (18 atoms, 15 bands, 419 irreducible k-points): 5 s on 4 vCPUs (AMD EPYC).", "BoltzTraP2, band interpolation and search for valleys (18 atoms, 15 bands, 419 irreducible k-points): 3 s on 4 vCPUs (AMD EPYC).", "Together these used 57 vCPU-minutes."]}}